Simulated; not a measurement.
{"formula": "CaCrF5", "space_group": "P2_1/c", "property": "orbital make-up of the electronic states", "method": {"name": "r²SCAN+U (U = 1 eV on Cr), with Löwdin's projections of the states", "program": "our DFT code", "known_error": "In our tests on eleven compounds of Cr to Ni, VASP's U, which acts on other orbitals than our DFT code's, gave the d states 1 to 9 points more of the valence edge, in one made the lowest empty state another band's, and moved the d states' centre up by up to 0.4 eV and the anion's p down by up to 0.6 in the five where those were compared, while another choice of orbitals often changes a share by 10 to 60% of itself."}, "notes": ["Our DFT code projects the states on free atoms' orbitals, made orthogonal by Löwdin's method, and our own script averages over energy, so counts and shares are approximate.", "A shell's centre is the mean energy of the middle 80% of its filled states, over all its element's atoms, and its marks are the means around their 10% and 90% points. Its count includes its share of the bonds, so a formally empty shell has one too.", "What a shell has below the lowest energy that is counted, as in the 2s bands of N, O and F, is left out, so its count can be short.", "Energies are from the valence-band top, and states are counted down to −12 eV. A shell may have gaps between its marks, so its centre is a mean and needn't be a level. Weight in a distant band can pull a mark far out, and the centre too.", "The U lowers the filled states of the shell that it acts on and raises the empty ones, so these figures depend on its size.", "The shares of the highest filled and the lowest empty state are means over any states that are degenerate with them. Those within 0.3 eV can differ, since a flatter band nearby can outweigh that state.", "The rest of the states lies in shells that aren't named, such as most elements' outer s, or in no orbital, as between the atoms. Most metals' empty p shells aren't projected on, so their neighbours' counts and shares take in part of that weight.", "The empty d shell of Ca is projected on for the shares, and not for the counts.", "The d shell of Ca is wide enough to take in part of the neighbours' states, so its weight in the filled states can be too high.", "The remaining notes are on the crystal's structure and ground state.", "In our tests on five chlorides and bromides, the gap in r²SCAN with a U was up to 1.5 eV too narrow. We have tested no fluoride, whose gap may be several eV too narrow.", "r²SCAN+U can choose the wrong magnetic order, or give one to a crystal that really has none."], "caution": "The crystal's structure or ground state is in some doubt; see the notes after the results.", "values": {"filled_shells": {"Cr 3d": {"electrons_per_atom": 3.8, "centre_eV": -2.21, "lower_mark_eV": -5.3, "upper_mark_eV": -0.1}, "F 2p": {"electrons_per_atom": 5.7, "centre_eV": -3.69, "lower_mark_eV": -5.3, "upper_mark_eV": -2.3}}, "shares_within_0.3_eV_of_the_valence_band_top_percent": {"Cr 3d": 66, "F 2p": 29, "Ca 3d": 1, "the rest": 4}, "shares_within_0.3_eV_of_the_conduction_band_bottom_percent": {"Cr 3d": 79, "F 2p": 10, "Ca 3d": 1, "the rest": 10}, "shares_of_the_highest_filled_state_percent": {"Cr 3d": 64, "F 2p": 33, "the rest": 3}, "shares_of_the_lowest_empty_state_percent": {"Cr 3d": 81, "F 2p": 8, "Ca 3d": 1, "the rest": 11}, "other_spins_edge_below_the_valence_band_top_eV": 2.06, "other_spins_edge_above_the_conduction_band_bottom_eV": 1.37, "top_and_bottom_have_opposite_spins": false}, "structure": {"cell": {"a": 5.44, "b": 10.102, "c": 7.498, "beta": 109.72}, "sites": [["Ca", "4e", 0.0312, 0.0204, 0.2551], ["Cr", "4e", 0.3919, 0.2459, 0.5996], ["F", "4e", 0.105, 0.122, 0.5556], ["F", "4e", 0.1466, 0.1123, 0.004], ["F", "4e", 0.3266, 0.6399, 0.362], ["F", "4e", 0.3617, 0.2007, 0.3412], ["F", "4e", 0.3844, 0.603, 0.8074]], "relaxed_in": "r²SCAN+U (U = 1 eV on Cr)", "starting_structure": "a calculated one from the Alexandria database"}, "ground_state": {"method": "r²SCAN+U", "program": "our DFT code", "energy_above_hull_meV_per_atom": 9, "magnetic_order": "ferromagnetic", "kind_of_order_is_decided_in_this_method": false}, "notes_on_the_results": {"notes": ["The remaining notes are on the crystal's structure and ground state.", "The magnetic order is undecided, since the lowest states are too close to rank with confidence.", "The gap depends on the order: in r²SCAN+U and on the same k-points, another state, with opposed spins and no net moment, has a gap that is 0.46 eV wider."]}, "run_times": {"this_property": ["Our DFT code, r²SCAN+U single point with density of states, 2 runs (28 atoms, 60 k-points, 528-point k-mesh for the density of states, spin-polarised): 2.3 min each on 16 vCPUs (AMD EPYC).", "Of these, the runs added for the analysis of the shells (methods run: r²SCAN+U) used 37 vCPU-minutes.", "Of these, the runs added for the analysis of the band edges (methods run: r²SCAN+U) used 37 vCPU-minutes.", "A calculation may also rest on runs that weren't added for it."]}}